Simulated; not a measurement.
{"formula": "CmSF", "space_group": "P4/nmm", "property": "relaxed structure and formation energy", "method": {"name": "r²SCAN", "program": "dft", "known_error": "On compounds of Pa to Cm in our tests, with or without rVV10, it missed over 50 measured formation enthalpies by 0.07 to 0.08 eV per atom and 147 volumes by 2.2% on average."}, "notes": ["DFT took every step of the relaxation. No distortion of lower symmetry was looked for, except any that an order of spins or orbitals brings, so the crystal may be unstable against one.", "The values with spin–orbit coupling rest on a further run, with no atom moved and the spins started along c. All the others leave it out. With Pa to Cm we haven't tested the coupling's effect on the formation energy against measurement, and it can differ much between functionals and between programs.", "The hull is built from a list of measured and predicted phases of these elements, in the same method. Most of those were relaxed by a learned potential and then loosely by DFT, which in a few left the potential's cell as it was.", "In our tests the cohesive energies of Th to Cm missed by up to 1 eV per atom.", "The density takes Cm's mass number as 247.", "Nearly all the compounds of Cm from which the hull is built are copies of like elements' compounds, so a missing competing phase is likelier than usual.", "Curium has no stable isotope, so this crystal is radioactive.", "Its gap is called direct or indirect in the zone of the magnetic cell, which is twice as large as the crystal's primitive cell and folds its bands.", "The gap in r²SCAN is typically 20 to 30% too narrow, by our tests.", "r²SCAN can choose the wrong magnetic order, or give one to a crystal that really has none."], "structure": {"origin_choice": 2, "cell": {"a": 3.9, "c": 6.93}, "sites": [["Cm", "2c", 0.25, 0.25, 0.232], ["S", "2c", 0.25, 0.25, 0.6475], ["F", "2a", 0.75, 0.25, 0]], "relaxed_in": "r²SCAN", "before_relaxation": {"source": "a guess, made by putting other elements into another crystal's structure, with its cell estimated from like compounds, by learned potentials and a fit to DFT's volumes", "space_group": "P4/nmm", "origin_choice": 2, "cell": {"a": 3.896, "c": 6.856}, "sites": [["Cm", "2c", 0.25, 0.25, 0.235], ["S", "2c", 0.25, 0.25, 0.6512], ["F", "2a", 0.75, 0.25, 0]]}}, "values": {"formation_energy_eV_per_atom": -3.203, "energy_above_hull_meV_per_atom": 0, "cohesive_energy_eV_per_atom": 5.74, "band_gap_eV": 1.81, "gap_is_direct": true, "least_direct_gap_eV": 1.81, "density_g_per_cm3": 9.39, "volume_Å3_per_atom": 17.57, "magnetic_order": "antiferromagnetic", "kind_of_order_is_decided_in_this_method": true, "net_moment_μB_per_formula_unit": 0.0, "formation_energy_with_spin_orbit_eV_per_atom": -3.174, "band_gap_with_spin_orbit_eV": 1.72, "dimensions_of_bonding": 3, "is_polar": false, "nearest_neighbours_Å": {"Cm–F": 2.53, "Cm–S": 2.88}, "neighbours": {"Cm": "4 F at 2.53 Å and 5 S at 2.88 Å", "S": "5 Cm at 2.88 Å", "F": "4 Cm at 2.53 Å"}, "shortest_distances_of_other_pairs_Å": {"Cm–Cm": 3.9}, "lowest_mixture_of_other_formulas": [{"formula": "Cm2S3", "space_group": "Pnma", "share_of_atoms": 0.556, "formation_energy_eV_per_atom": -2.266, "structure_is_by_analogy": true}, {"formula": "CmF3", "space_group": "Pnma", "share_of_atoms": 0.444, "formation_energy_eV_per_atom": -4.27, "structure_is_by_analogy": true}], "energy_above_that_mixture_meV_per_atom": -47}, "notes_on_the_results": {"notes": ["Through its 5 S and 4 F, Cm shares faces with 4 Cm, edges with 8 Cm, and corners with 4 Cm.", "The formation energy is relative to antiferromagnetic distorted double hcp Cm, orthorhombic S₈ and F₂ molecules.", "Another structure of this formula, one built by analogy with a form of LuSF, in space group R-3m, lies 78 meV per atom above the crystal.", "The relaxed crystal is itself among the listed phases, one built by analogy with a form of CeSF."]}, "run_times": {"relaxation_and_ground_state": ["r²SCAN single point, 13 runs (spin-polarised): from 8 s (6 atoms, 75 k-points, light settings) to 2.2 min (12 atoms, 192 k-points) on 4 vCPUs (Intel Xeon), summing to 6.5 min.", "r²SCAN relaxation (6 atoms, 96 k-points, spin-polarised, 6 steps): 64 s on 4 vCPUs (Intel Xeon).", "r²SCAN single point with band energies, 2 runs (12 atoms, 192 k-points, spin-polarised): 31 s (bands at 4 k-points) and 43 s (bands at 63 k-points) on 16 vCPUs (Intel Xeon).", "r²SCAN single point with band energies (12 atoms, 36 k-points, bands at 12 k-points, spin-polarised): 21 s on 4 vCPUs (AMD EPYC).", "r²SCAN+SOC single point with band energies (12 atoms, 36 k-points, bands at 12 k-points): 1.7 min on 16 vCPUs (Intel Xeon).", "Together these used 78 vCPU-minutes."]}}